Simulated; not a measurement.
{"material": "Pt₃Sn(111) on WSi₂(001) (molybdenum disilicide structure)", "family": "metal films on ceramics with which they would react", "design": {"metal": "Pt3Sn(111)", "substrate": "WSi2(001)"}, "interface": "Pt₃Sn(111) on WSi₂(001) (molybdenum disilicide structure)", "metal_structure": "L1₂", "model": "A clean film on a clean face, at 0 K. It is strained to a common cell with at least six of its atoms to a layer, and never to a smaller one or a multiple of that, even where the two lattices match, so it usually meets the face at many different sites. The work of adhesion is the work to part them, or twice the metal's surface energy if that is less. The contact angle follows from it by the Young–Dupré equation.", "method": "r²SCAN+rVV10 with PAW at 450 eV, in the DFT code. The learned potential PET-MAD searched for the face's reconstruction and the film's placing, and DFT relaxed the lowest that it found, with the ceramic's lower half held and the film's outer layers rigid. There is no dipole correction. Each material's crystal and surface energy, and an insulator's band edges, were calculated once beforehand, and aren't among this design's timed runs.", "check_against_measurements": {"summary": "This method failed its check. On 45 pairs that would react, changes in the work of adhesion were 1.3 J/m² from those of liquid drops, mostly read at second hand, where 0.45 was allowed and predicting none gives 0.94. Under half of the large changes had the right sign. The drops' works were divided by 0.78, for temperature. A real drop lies on the products of its reaction, while this film lies on the unreacted crystal. The angle was not scored, and the height and any barrier are unchecked.", "properties": {}}, "warnings": ["To fit the cell, the film is strained by over 7% in one direction, far more than a thick film would hold. The work to part is that strained film's, while the metal's surface energy, which sets the contact angle and caps the work of adhesion, is the unstrained one.", "The film is perfectly ordered, and none of its elements is let gather at a face. Its contact angle is only formal."], "work_of_adhesion_J_per_m2": 3.42, "work_to_part_J_per_m2": 3.48, "work_to_part_before_sides_relax_J_per_m2": 4.22, "work_to_part_by_PET_MAD_J_per_m2": 2.72, "given_back_as_sides_relax_J_per_m2": {"film": 0.69, "ceramic": 0.05}, "contact_angle_degrees": 0, "metal_surface_energy_J_per_m2": 1.71, "ceramic_surface_energy_mean_of_both_faces_J_per_m2": 2.97, "first_layer_above_highest_ceramic_atom_angstrom": 2.01, "first_layer_to_nearest_ceramic_atom": {"Pt–Si": {"least_angstrom": 2.32, "mean_angstrom": 2.37, "film_atoms": 9, "film_atoms_near_the_least": 9, "near_means_within_angstrom": 0.35}, "Pt–W": {"least_angstrom": 3.01, "mean_angstrom": 3.45, "film_atoms": 9, "film_atoms_near_the_least": 5, "near_means_within_angstrom": 0.35}, "Sn–Si": {"least_angstrom": 2.69, "mean_angstrom": 2.8, "film_atoms": 3, "film_atoms_near_the_least": 3, "near_means_within_angstrom": 0.35}, "Sn–W": {"least_angstrom": 3.62, "mean_angstrom": 3.89, "film_atoms": 3, "film_atoms_near_the_least": 1, "near_means_within_angstrom": 0.35}}, "in_the_top_angstrom_of_a_cell_of_the_bare_face": "1 Si", "area_angstrom2": 82.2, "film_principal_strains": [0.0659, -0.0769], "angle_as_laid_between_film_shortest_in_plane_bond_and_face_shortest_repeat_degrees": 11.3, "k_mesh": [3, 3, 1], "crystals": ["WSi₂ is indexed in I4/mmm, with a = 3.205 Å, c = 7.796 Å, as DFT relaxed it. It started from the Crystallography Open Database's entry 1532195, which PET-MAD relaxed first.", "Pt₃Sn is indexed in Pm-3m, with a = 4.010 Å, as DFT relaxed it. It started from the Crystallography Open Database's entry 1523555, which PET-MAD relaxed first."], "structure_relaxed_by_PET_MAD": {"cell_angstrom": [[-6.411, 6.411, 0.0], [-3.205, -9.616, 0.0], [0.0, 0.0, 30.698]], "elements": ["Si", "Si", "Si", "Si", "Si", "Si", "Si", "Si", "W", "W", "W", "W", "W", "W", "W", "W", "Si", "Si", "Si", "Si", "Si", "Si", "Si", "Si", "Si", "Si", "Si", "Si", "Si", "Si", "Si", "Si", "W", "W", "W", "W", "W", "W", "W", "W", "Si", "Si", "Si", "Si", "Si", "Si", "Si", "Si", "Si", "Si", "Si", "Si", "Si", "Si", "Si", "Si", "W", "W", "W", "W", "W", "W", "W", "W", "Si", "Si", "Si", "Si", "Si", "Si", "Si", "Si", "Pt", "Pt", "Pt", "Pt", "Pt", "Pt", "Pt", "Pt", "Pt", "Sn", "Sn", "Sn", "Pt", "Pt", "Pt", "Pt", "Pt", "Pt", "Pt", "Pt", "Pt", "Sn", "Sn", "Sn", "Pt", "Pt", "Pt", "Pt", "Pt", "Pt", "Pt", "Pt", "Pt", "Sn", "Sn", "Sn", "Pt", "Pt", "Pt", "Pt", "Pt", "Pt", "Pt", "Pt", "Pt", "Sn", "Sn", "Sn"], "positions_angstrom": [[-4.808, -1.603, 5.5], [-4.808, 1.603, 5.5], [-4.808, 4.808, 5.5], [-1.603, -4.808, 5.5], [-1.603, -1.603, 5.5], [-1.603, 1.603, 5.5], [-4.808, -4.808, 5.5], [-8.014, -1.603, 5.5], [-6.411, -3.205, 6.761], [-6.411, 0.0, 6.761], [-6.411, 3.206, 6.761], [-3.206, -6.411, 6.761], [-3.206, -3.205, 6.761], [-3.206, 0.0, 6.761], [-3.206, 3.206, 6.761], [-0.0, 0.0, 6.761], [-4.808, -1.603, 8.028], [-4.808, 1.603, 8.028], [-4.808, 4.808, 8.028], [-8.014, 1.603, 8.028], [-1.603, -1.603, 8.028], [-1.603, 1.603, 8.028], [-4.808, -4.808, 8.028], [-8.014, -1.603, 8.028], [-6.411, -3.205, 9.328], [-6.411, 0.0, 9.328], [-6.411, 3.206, 9.328], [-3.205, -6.411, 9.328], [-3.205, -3.205, 9.328], [-3.205, 0.0, 9.328], [-3.205, 3.206, 9.328], [-0.0, 0.0, 9.328], [-4.808, -1.603, 10.631], [-4.808, 1.603, 10.631], [-4.808, 4.808, 10.631], [-1.603, -4.808, 10.631], [-1.603, -1.603, 10.631], [-1.603, 1.603, 10.631], [-4.808, -4.808, 10.631], [-8.014, -1.603, 10.631], [-6.409, -3.208, 11.936], [-6.409, 0.0, 11.938], [-6.41, 3.207, 11.944], [-3.202, -6.41, 11.92], [-3.204, -3.204, 11.935], [-3.205, -0.0, 11.937], [-3.208, 3.208, 11.932], [0.006, -0.005, 11.938], [-4.806, -1.598, 13.259], [-4.815, 1.606, 13.264], [-4.81, 4.802, 13.276], [-1.602, -4.809, 13.263], [-1.599, -1.603, 13.27], [-1.6, 1.601, 13.238], [-4.806, -4.81, 13.252], [-8.006, -1.607, 13.251], [-6.406, -3.212, 14.484], [-6.408, -0.002, 14.526], [-6.434, 3.197, 14.509], [-3.204, -6.416, 14.46], [-3.211, -3.196, 14.522], [-3.195, 0.02, 14.481], [-3.212, 3.203, 14.508], [0.011, -0.006, 14.542], [-4.766, -1.582, 15.827], [-4.804, 1.607, 15.84], [-4.848, 4.726, 15.902], [-1.675, -4.859, 15.85], [-1.644, -1.582, 15.856], [-1.54, 1.657, 15.765], [-4.773, -4.823, 15.83], [-7.99, -1.612, 15.81], [-3.355, -3.71, 17.451], [-8.045, -8.109, 18.165], [-8.953, -2.733, 17.655], [-6.186, -5.861, 17.449], [-7.097, -0.123, 17.505], [-11.352, -4.63, 18.188], [-9.927, -0.112, 17.406], [-4.599, -1.216, 18.118], [-8.711, -5.337, 18.167], [-6.319, -3.248, 18.286], [-7.377, 2.377, 18.456], [-5.417, -8.442, 18.401], [-6.009, -1.65, 20.613], [-10.167, -5.837, 20.652], [-4.695, -6.913, 20.47], [-8.207, -3.513, 20.473], [-9.292, 1.76, 20.379], [-7.152, -9.043, 20.614], [-5.564, -4.349, 20.574], [-6.636, 0.993, 20.556], [-10.87, -3.204, 20.599], [-8.554, -0.9, 19.946], [-3.312, -2.061, 20.502], [-7.478, -6.324, 20.474], [-7.023, -4.873, 22.883], [-8.091, 0.47, 22.883], [-5.954, -10.215, 22.883], [-4.886, -2.736, 22.883], [-9.16, -7.01, 22.883], [-10.228, -1.667, 22.883], [-7.557, -2.201, 22.883], [-8.626, 3.141, 22.883], [-6.488, -7.544, 22.883], [-4.352, -5.407, 22.883], [-5.42, -0.064, 22.883], [-9.694, -4.338, 22.883], [-3.817, -3.804, 25.198], [-8.091, -8.078, 25.198], [-9.16, -2.736, 25.198], [-5.954, -5.941, 25.198], [-7.023, -0.599, 25.198], [-11.297, -4.873, 25.198], [-9.694, -0.064, 25.198], [-4.352, -1.133, 25.198], [-8.626, -5.407, 25.198], [-6.488, -3.27, 25.198], [-7.557, 2.072, 25.198], [-5.42, -8.612, 25.198]]}, "structure_relaxed_by_DFT": {"cell_angstrom": [[-6.411, 6.411, 0.0], [-3.205, -9.616, 0.0], [0.0, 0.0, 30.698]], "elements": ["Si", "Si", "Si", "Si", "Si", "Si", "Si", "Si", "W", "W", "W", "W", "W", "W", "W", "W", "Si", "Si", "Si", "Si", "Si", "Si", "Si", "Si", "Si", "Si", "Si", "Si", "Si", "Si", "Si", "Si", "W", "W", "W", "W", "W", "W", "W", "W", "Si", "Si", "Si", "Si", "Si", "Si", "Si", "Si", "Si", "Si", "Si", "Si", "Si", "Si", "Si", "Si", "W", "W", "W", "W", "W", "W", "W", "W", "Si", "Si", "Si", "Si", "Si", "Si", "Si", "Si", "Pt", "Pt", "Pt", "Pt", "Pt", "Pt", "Pt", "Pt", "Pt", "Sn", "Sn", "Sn", "Pt", "Pt", "Pt", "Pt", "Pt", "Pt", "Pt", "Pt", "Pt", "Sn", "Sn", "Sn", "Pt", "Pt", "Pt", "Pt", "Pt", "Pt", "Pt", "Pt", "Pt", "Sn", "Sn", "Sn", "Pt", "Pt", "Pt", "Pt", "Pt", "Pt", "Pt", "Pt", "Pt", "Sn", "Sn", "Sn"], "positions_angstrom": [[-4.808, -1.603, 5.5], [-4.808, 1.603, 5.5], [-4.808, 4.808, 5.5], [-1.603, -4.808, 5.5], [-1.603, -1.603, 5.5], [-1.603, 1.603, 5.5], [-4.808, -4.808, 5.5], [-8.014, -1.603, 5.5], [-6.411, -3.205, 6.761], [-6.411, 0.0, 6.761], [-6.411, 3.206, 6.761], [-3.206, -6.411, 6.761], [-3.206, -3.205, 6.761], [-3.206, 0.0, 6.761], [-3.206, 3.206, 6.761], [-0.0, 0.0, 6.761], [-4.808, -1.603, 8.028], [-4.808, 1.603, 8.028], [-4.808, 4.808, 8.028], [-8.014, 1.603, 8.028], [-1.603, -1.603, 8.028], [-1.603, 1.603, 8.028], [-4.808, -4.808, 8.028], [-8.014, -1.603, 8.028], [-6.411, -3.205, 9.328], [-6.411, 0.0, 9.328], [-6.411, 3.206, 9.328], [-3.205, -6.411, 9.328], [-3.205, -3.205, 9.328], [-3.205, 0.0, 9.328], [-3.205, 3.206, 9.328], [0.0, 0.0, 9.328], [-4.808, -1.603, 10.631], [-4.808, 1.603, 10.631], [-4.808, 4.808, 10.631], [-1.603, -4.808, 10.631], [-1.603, -1.603, 10.631], [-1.603, 1.603, 10.631], [-4.808, -4.808, 10.631], [-8.014, -1.603, 10.631], [-6.412, -3.204, 11.926], [-6.406, -0.006, 11.926], [-6.413, 3.21, 11.934], [-3.203, -6.414, 11.91], [-3.204, -3.209, 11.924], [-3.209, 0.001, 11.936], [-3.203, 3.202, 11.924], [0.006, -0.002, 11.921], [-4.792, -1.6, 13.254], [-4.824, 1.614, 13.241], [-4.809, 4.785, 13.249], [-1.58, -4.814, 13.231], [-1.614, -1.586, 13.239], [-1.609, 1.588, 13.236], [-4.803, -4.813, 13.232], [-8.009, -1.604, 13.234], [-6.411, -3.212, 14.502], [-6.398, -0.016, 14.534], [-6.434, 3.224, 14.507], [-3.203, -6.412, 14.464], [-3.189, -3.228, 14.53], [-3.216, 0.022, 14.505], [-3.191, 3.19, 14.53], [0.018, -0.014, 14.522], [-4.74, -1.691, 15.838], [-4.864, 1.649, 15.79], [-4.8, 4.753, 15.829], [-1.634, -4.926, 15.77], [-1.646, -1.536, 15.79], [-1.44, 1.621, 15.798], [-4.77, -4.832, 15.772], [-8.009, -1.614, 15.784], [-3.87, -3.519, 17.532], [-8.346, -7.891, 18.094], [-9.351, -2.575, 17.51], [-6.279, -5.557, 17.478], [-7.254, -0.14, 17.524], [-11.512, -4.426, 18.082], [-10.05, 0.11, 17.436], [-4.661, -0.889, 18.014], [-8.943, -5.191, 17.955], [-6.616, -2.906, 18.1], [-7.747, 2.54, 18.231], [-5.736, -8.225, 18.258], [-6.227, -1.416, 20.39], [-10.388, -5.62, 20.461], [-5.025, -6.704, 20.329], [-8.434, -3.306, 20.177], [-9.572, 1.918, 20.195], [-7.4, -8.863, 20.47], [-5.823, -4.136, 20.316], [-6.884, 1.232, 20.354], [-11.081, -2.977, 20.43], [-8.836, -0.711, 20.121], [-3.524, -1.886, 20.369], [-7.741, -6.113, 20.327], [-7.251, -4.646, 22.696], [-8.32, 0.696, 22.696], [-6.183, -9.989, 22.696], [-5.114, -2.51, 22.696], [-9.388, -6.783, 22.696], [-10.457, -1.441, 22.696], [-7.786, -1.975, 22.696], [-8.854, 3.367, 22.696], [-6.717, -7.318, 22.696], [-4.58, -5.181, 22.696], [-5.649, 0.162, 22.696], [-9.922, -4.112, 22.696], [-4.046, -3.578, 25.011], [-8.32, -7.852, 25.011], [-9.388, -2.51, 25.011], [-6.183, -5.715, 25.011], [-7.251, -0.373, 25.011], [-11.525, -4.646, 25.011], [-9.922, 0.162, 25.011], [-4.58, -0.907, 25.011], [-8.854, -5.181, 25.011], [-6.717, -3.044, 25.011], [-7.786, 2.299, 25.011], [-5.649, -8.386, 25.011]]}, "work_of_adhesion_is_capped": "The calculated work to part is larger than the metal's own work of cohesion, so the work of adhesion is the latter. The work to part is the interface's, and a margin of under about 0.1 J/m² doesn't settle which would break first.", "notes_on_the_results": {"warnings": ["By PET-MAD's energies of known phases, these two would react, by 0.26 eV an atom. This is their contact before any new phase has grown."]}, "run_times": ["search of a film's placings with PET-MAD (120 atoms): 81 s on 16 vCPUs (AMD EPYC).", "r²SCAN+rVV10 relaxation of a slab, 5 runs (48 to 120 atoms): 64 to 1,470 s each on 16 vCPUs (AMD EPYC, Intel Xeon)."]}